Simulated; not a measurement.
{"formula": "Mg3Zn8Ga", "space_group": "R3m", "property": "orbital make-up of the electronic states", "method": {"name": "r²SCAN, with Löwdin's projections of the states", "program": "our DFT code", "known_error": "In our tests on 61 crystals, our DFT code and VASP agreed within 0.05 eV on a centre and 1 point on a share nine times in ten, but another choice of orbitals often changes a share by 10 to 60% of itself, and typically moves a centre by 0.1 eV, or by 0.3 for an early metal's d and 0.7 for a metal's p."}, "notes": ["Our DFT code projects the states on free atoms' orbitals, made orthogonal by Löwdin's method, and our own script averages over energy, so counts and shares are approximate.", "A shell's centre is the mean energy of the middle 80% of its filled states, over all its element's atoms, and its marks are the means around their 10% and 90% points. Its count includes its share of the bonds, so a formally empty shell has one too.", "In our tests against measurement (in arXiv:1505.05245 and arXiv:2007.11150), r²SCAN put the d states of Zn and Cd 1.6 to 3.2 eV too high.", "Energies are from the Fermi level, and states are counted down to −17 eV. A shell may have gaps between its marks, so its centre is a mean and needn't be a level. Weight in a distant band can pull a mark far out, and the centre too.", "Densities of states are of both spins, and are converged to about 5%, except beside narrow peaks and in dips. Those at the Fermi level are averaged over about 0.1 eV, so beside a steep edge they take in its tail."], "caution": "Some of these results are doubtful; see the notes after them.", "structure": {"cell": {"a": 5.157, "c": 25.104}, "sites": [["Mg", "3a", 0, 0, 0], ["Mg", "3a", 0, 0, 0.1253], ["Mg", "3a", 0, 0, 0.5029], ["Zn", "3a", 0, 0, 0.3136], ["Zn", "3a", 0, 0, 0.8138], ["Zn", "9b", 0.1658, 0.8342, 0.3973], ["Zn", "9b", 0.1668, 0.8332, 0.8967], ["Ga", "3a", 0, 0, 0.6274]], "relaxed_in": "r²SCAN", "starting_structure": "a calculated one from the Alexandria database"}, "values": {"filled_shells": {"Zn 3d": {"electrons_per_atom": 10.0, "centre_eV": -8.08, "lower_mark_eV": -8.7, "upper_mark_eV": -7.6}, "Ga 4s": {"electrons_per_atom": 1.8, "centre_eV": -6.11, "lower_mark_eV": -9.4, "upper_mark_eV": -1.6}, "Ga 4p": {"electrons_per_atom": 3.3, "centre_eV": -3.68, "lower_mark_eV": -8.0, "upper_mark_eV": -1.1}}, "states_at_the_fermi_level_per_eV_per_atom": 0.28, "mean_states_per_eV_per_atom_in_ranges_from_the_fermi_level": {"−1.5 to 0 eV": 0.25, "−0.3 to 0 eV": 0.26, "0 to 0.3 eV": 0.27, "0 to 1.5 eV": 0.31}, "shares_at_the_fermi_level_percent": {"Ga 4p": 9, "Ga 4s": 4, "Zn 3d": 2, "the rest": 85}, "states_at_the_fermi_level_per_eV_per_atom_of_its_element": {"Zn 3d": 0.008, "Ga 4s": 0.12, "Ga 4p": 0.29}}, "ground_state": {"method": "r²SCAN", "program": "our DFT code", "energy_above_hull_meV_per_atom": 50, "magnetic_order": "none"}, "notes_on_the_results": {"notes": ["Within 1.5 eV of the Fermi level the density of states, per eV and atom and averaged over about 0.1 eV, is highest (0.36) at +1.00 eV. Within 1.5 eV of the Fermi level it is lowest (0.18) at −1.45 eV.", "The rest of the states lies in shells that aren't named, such as most elements' outer s, or in no orbital, as between the atoms. At the Fermi level it is so large that the named shells are a poor description. Most metals' empty p shells aren't projected on, so their neighbours' counts and shares take in part of that weight."]}, "run_times": {"this_property": ["Our DFT code, r²SCAN single point with density of states (12 atoms, 8×8×8 k-mesh, 15×15×15 k-mesh for the density of states): 53 s on 16 vCPUs (AMD EPYC)."]}}